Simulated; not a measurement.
{"formula": "WMoS4", "space_group": "P-3m1", "property": "point defect", "of": {"defect": "Nb on W's site"}, "method": {"name": "DD-RSH-CAM supercell at one k-point, with the atoms held where r²SCAN+rVV10 left them after a search in PBEsol, and corrected for its size", "program": "VASP 6.6.1, with our DFT code for the band gap and the permittivities, and pydefect 0.10.1 for the correction", "known_error": "Four deep acceptors' levels were 0.4 to 1.2 eV deeper than measured."}, "notes": ["Charges from +1 to −1 were calculated, in a supercell of 108 atoms whose images lie 9.5 Å apart. There, at one mean-value k-point, away from Γ, VASP relaxed eight defect structures with PBEsol, and then, with r²SCAN+rVV10, the best at each charge that the defect held. A relaxation stops, often at its first step in the second functional, once it is predicted to gain under 4 meV more in the first or 8 meV in the second, and that gain is counted. One that runs out of steps may have up to 50 meV left. The size correction (after Kumagai and Oba) uses a static permittivity of 5.6 to 14.0 by axis.", "Where Nb has a partly filled d or f shell, its levels are less sure, since its structures and spins are r²SCAN's, and a hybrid too can misplace such a shell.", "Only the nearest neighbours are listed, so longer bonds may be left out."], "caution": "Some of these results are doubtful; see the notes after them.", "values": {"host_band_gap_eV": 1.41, "stable_charges": [0, -1], "further_charges_may_be_stable": true, "transition_levels": [{"charges": "0/-1", "above_valence_band_eV": null, "below_conduction_band_eV": null}]}, "structure": {"cell": {"a": 3.172, "c": 24.925}, "sites": [["W", "2d", "1/3", "2/3", 0.1253], ["Mo", "2d", "1/3", "2/3", 0.6247], ["S", "2d", "1/3", "2/3", 0.3128], ["S", "2d", "1/3", "2/3", 0.4377], ["S", "2d", "1/3", "2/3", 0.8121], ["S", "2d", "1/3", "2/3", 0.9374]], "relaxed_in": "r²SCAN+rVV10", "starting_structure": "a calculated one from the Alexandria database"}, "ground_state": {"method": "r²SCAN+rVV10", "program": "our DFT code", "energy_above_hull_meV_per_atom": 0, "magnetic_order": "none"}, "notes_on_the_results": {"notes": ["VASP then ran DD-RSH-CAM on three of the defect's structures and on the perfect cell, with the atoms held. Those are the states that were stable in r²SCAN or might become so, and the hybrid hasn't tested any other charge. The valence-band top is the perfect cell's highest level, moved by r²SCAN's step from its k-point to the true top, and the gap of 1.4 eV is DD-RSH-CAM's by our DFT code. These values leave out spin–orbit coupling, which narrows the ground state's gap by 0.02 eV. DD-RSH-CAM's share of exact exchange falls from 100% at short range to 9% at long range, which is the inverse of the crystal's electronic permittivity, and is half way between at 0.3 Å. Where a band edge is made of d levels whose shell isn't full, DD-RSH-CAM's gap can be far too wide: by 1 to 3 eV in the monoxides from MnO to NiO (Liu et al., 2020, J. Phys.: Condens. Matter 32, 015502). In our tests it is 0.7 eV too wide in TiO₂, whose shell is empty, and in LiCoO₂, whose cobalt has no moment, it is 6.5 eV where HSE06 gives 4.2.", "A carrier is widely spread in the hybrid. In so small a cell its exchange with itself and the size correction then make its level too deep, so that isn't settled. In our tests such acceptors came out 0.15 to 0.35 eV deeper than measured.", "A charge of +1 isn't counted, since its last carriers are probably the band's own, which only so small a cell holds near the defect.", "As the Fermi level rises through the gap, the defect's charge seems to go from +1 to 0, then −1. (+1/0) isn't settled, and came out 0.11 eV above the valence-band top and 1.30 eV below the conduction-band bottom. (0/−1) isn't settled, and came out 0.38 eV above the valence-band top and 1.03 eV below the conduction-band bottom.", "Counting from the valence-band top, the study from r²SCAN+rVV10's energies, in HSE06's gap of 1.3 eV, has (0/−1) shallow, about 0.097 eV from the valence-band top by a hydrogen-like model.", "At a charge of +1, it has 6 S at 2.45 Å, where W had 6 S at 2.41 Å. At a charge of 0, with one unpaired electron, it has 6 S at 2.45 Å, where W had 6 S at 2.41 Å. At a charge of −1, it has 6 S at 2.45 Å, where W had 6 S at 2.41 Å.", "At a charge of +1 a carrier has a wide orbital, which in so small a cell gains up to 0.13 eV too much by exchange with itself, so it may be bound that much less.", "The remaining notes are on the crystal's structure and ground state.", "The crystal's relaxation moved far from the starting structure.", "At its size, the gap in r²SCAN+rVV10 is typically 20 to 40% too narrow, by our tests, and can be under half the real one."]}, "run_times": {"this_property": ["Our DFT code, r²SCAN DFPT permittivity and Born charges with their ground state (12 atoms, 144 k-points, further k-points of its own for the field's response): 18 s on 16 vCPUs (AMD EPYC).", "Our DFT code, RPA@r²SCAN dielectric matrix at one q-point with its ground state (12 atoms, 9 k-points, 906 empty bands, 150 eV screening cutoff): 21 s on 16 vCPUs (AMD EPYC).", "Our DFT code, DD-RSH-CAM single point, 2 runs (12 atoms, 144 k-points): 1.9 to 2.2 min each on 16 vCPUs (AMD EPYC).", "Our DFT code, DD-RSH-CAM's screened stand-in single point with band energies (12 atoms, 144 k-points, bands at 1 k-point): 2.5 min on 16 vCPUs (AMD EPYC).", "Our DFT code, r²SCAN single point, 2 runs (12 atoms): 4 s (49 k-points) and 21 s (225 k-points) on 4 vCPUs.", "Our DFT code, r²SCAN single point with band energies (12 atoms, 144 k-points, bands at 122 k-points): 8 s on 16 vCPUs (AMD EPYC).", "Our DFT code, r²SCAN single point with band energies, 3 runs (12 atoms, 144 k-points): from 6 s (bands at 21 k-points) to 20 s (bands at 17 k-points) on 4 vCPUs, summing to 34 s.", "Our DFT code, HSE06 single point with band energies (12 atoms, 144 k-points, bands at 1 k-point): 1.9 min on 16 vCPUs (AMD EPYC).", "Our DFT code, HSE06 single point (12 atoms, 144 k-points): 61 s on 16 vCPUs (AMD EPYC).", "Our DFT code, r²SCAN DFPT Γ-point phonons, permittivity and Born charges with their ground state (12 atoms, 144 k-points, further k-points of its own for the field's response): 44 s on 16 vCPUs (AMD EPYC).", "pydefect, finite-size charge corrections, 10 runs: 2 to 3 s each on 4 vCPUs (Intel Xeon), summing to 23 s.", "Its runs, timed or not, include those on the perfect crystal, and the semilocal search for the defect's structures."]}}